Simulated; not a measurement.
{"material": "amorphous Sb₁₉Te₄₇Se₃₄", "family": "selector and phase-change alloys", "design": {"base": "Te", "second": "Se", "second_percent": 34, "third": "Sb", "third_percent": 19, "fourth": null, "fourth_percent": 0}, "nominal_atomic_percent": {"Sb": 19.0, "Se": 34.0, "Te": 47.0}, "method": "One cell of this glass, which learned potentials quenched from the melt and DFT then relaxed. One cell's values scatter about the glass's. The melts were cooled under a load, which was chosen to bring six trial glasses near their measured densities. So fast a quench leaves more disorder than a real glass has, and the composition may really crystallise or unmix. VASP then calculated the cells in r²SCAN+rVV10 at one k-point, without spin. A cell counts as relaxed if no force is over 0.15 eV/Å. A learned potential proposes how the ions follow a strain or a field, and directions in which it slides are pinned. That can leave one cell's modulus a fifth too high. The moduli are Voigt's averages, an upper bound. Neighbours are counted within 0.4 Å of the sum of their covalent radii but not across four-membered rings, and their means are over the atoms. The mean bond length averages each kind of bond's median. The formation energy is from the elements' crystals and molecules, whose runs had their own cutoff and k-meshes, with no correction. The electrons' responses are plain r²SCAN's. The spectrum is of independent electrons on a finer mesh, with the empty bands raised by HSE06's shift. Tauc's line is fitted where α is 100,000 to 400,000 per cm. The index is at 1550 nm, from that spectrum alone. The index leaves out the defects' absorption, below the Tauc gap or under 0.25 eV in r²SCAN. A nearly gapless cell's index can be a fifth from the others'.", "check_against_measurements": {"summary": "Against measurements on chalcogenide films and glasses, this method's mean error, and its root-mean-square error in a change, were: density 3% low and 4% (32 cases, and 1 with no value); Young's modulus 14% low and 20% (32 cases); index 7% high and 11% (18 cases); dielectric constant κ 4% high and 24% (8 cases, and 2 with no value); Tauc gap 22% low and 29% (27 cases). Over amorphous materials of all sorts, they were 1% high and 2% for 50 bond lengths, and 1% high and 13% for 53 coordination numbers. Between like materials the Tauc gap did no better than predicting no change. There were too few cases to judge dielectric constant κ. No formation energy or thermal conductivity was compared.", "properties": {"density": {"bar": "met", "least_change_taken_as_resolved": "10%"}, "Young's modulus": {"bar": "missed, with an error in a change of 20%, against a bar of 13% and 44% for predicting no change", "least_change_taken_as_resolved": "22%"}, "refractive index": {"bar": "missed, with an error in a change of 11%, against a bar of 3.5% and 22% for predicting no change", "least_change_taken_as_resolved": "13%"}, "mean bond length": {"bar": "missed, with an error in a change of 2.7% among films, against a bar of 2% and 22% for predicting no change", "least_change_taken_as_resolved": "4%"}, "mean coordination number": {"bar": "missed, with an error in a change of 13% (15% among films), against a bar of 10% and 69% for predicting no change", "least_change_taken_as_resolved": "17%"}}, "failed": {"Tauc gap, between like materials": "an error in a change of 29%, against a bar of 9% and 24% for predicting no change"}}, "atoms_in_the_cell": {"Sb": 20, "Se": 35, "Te": 48}, "density_g_per_cm3": 5.475, "youngs_modulus_gpa": 20.554, "mean_coordination": 2.485, "mean_bond_length_angstrom": 2.735, "formation_energy_ev_per_atom": -0.023, "bulk_modulus_gpa": 15.961, "shear_modulus_gpa": 7.995, "failures": [], "structure_from_the_learned_potential": {"cubic_cell_side_angstrom": 14.975, "positions_angstrom": {"Sb": [[7.062, 14.149, 11.003], [4.809, 13.457, 14.858], [4.229, 11.272, 3.724], [6.628, 12.736, 7.273], [4.728, 11.213, 11.147], [10.496, 14.567, 11.341], [1.092, 6.017, 1.925], [4.485, 0.223, 3.7], [12.569, 2.275, 9.491], [13.208, 11.903, 11.315], [1.438, 13.163, 1.779], [1.277, 3.169, 14.562], [0.129, 9.711, 1.411], [4.512, 8.772, 7.831], [11.719, 10.116, 3.607], [9.737, 9.927, 10.731], [5.781, 7.251, 11.171], [11.523, 7.688, 8.26], [1.889, 8.196, 10.94], [14.458, 8.96, 5.68]], "Se": [[2.318, 8.231, 1.389], [12.538, 14.097, 9.854], [2.2, 12.88, 4.24], [9.012, 7.718, 8.925], [11.941, 2.134, 6.889], [5.973, 13.133, 3.093], [14.865, 1.911, 1.601], [7.844, 4.917, 13.534], [8.956, 13.429, 9.416], [5.772, 1.072, 14.22], [14.086, 8.769, 14.168], [11.706, 8.284, 11.209], [13.813, 11.286, 4.724], [8.376, 8.579, 12.709], [6.307, 9.719, 9.509], [6.979, 11.989, 12.482], [2.047, 9.029, 5.478], [3.108, 4.427, 1.365], [4.432, 11.594, 6.469], [9.359, 1.219, 2.763], [14.682, 7.897, 9.361], [2.516, 10.208, 9.437], [3.942, 6.6, 9.393], [13.788, 8.089, 2.966], [6.691, 4.235, 7.633], [0.037, 5.442, 14.543], [3.131, 11.412, 0.901], [3.208, 13.393, 12.761], [5.138, 13.621, 9.299], [10.19, 2.095, 10.491], [12.267, 4.889, 9.764], [10.775, 7.755, 5.595], [3.11, 0.147, 1.15], [10.901, 11.733, 12.513], [2.572, 4.042, 11.884]], "Te": [[8.624, 10.194, 6.256], [4.883, 4.755, 12.778], [13.858, 2.523, 12.641], [12.595, 0.352, 13.894], [14.408, 13.302, 13.471], [10.709, 3.845, 0.364], [10.947, 14.305, 6.118], [7.497, 5.345, 1.037], [5.736, 3.747, 4.592], [0.172, 5.297, 6.446], [0.733, 0.796, 10.746], [6.637, 0.377, 5.956], [14.824, 3.391, 3.717], [9.974, 7.879, 1.822], [2.512, 1.759, 6.6], [6.029, 7.042, 4.021], [7.001, 7.359, 6.622], [1.026, 3.609, 8.528], [14.703, 13.56, 7.269], [1.929, 13.97, 8.759], [5.158, 6.87, 0.774], [6.473, 2.978, 11.171], [0.04, 0.761, 5.377], [5.917, 1.809, 8.411], [8.314, 0.894, 13.932], [12.183, 11.617, 1.279], [2.435, 6.372, 5.182], [10.341, 9.912, 14.946], [9.666, 12.211, 4.607], [9.373, 4.119, 4.712], [3.136, 1.027, 12.071], [14.524, 10.336, 8.401], [9.835, 6.514, 12.373], [0.655, 10.228, 12.771], [11.668, 10.56, 8.063], [7.975, 5.129, 9.908], [11.774, 1.967, 2.333], [14.651, 5.145, 10.703], [6.251, 9.446, 0.657], [9.083, 14.302, 1.042], [7.146, 9.621, 3.316], [2.795, 3.324, 4.233], [6.0, 2.198, 2.281], [11.729, 5.523, 4.749], [12.043, 6.167, 0.783], [12.65, 14.489, 3.975], [4.206, 8.965, 12.909], [9.542, 3.113, 7.283]]}}, "structure_relaxed_by_dft": {"cubic_cell_side_angstrom": 15.088, "positions_angstrom": {"Sb": [[6.866, 14.346, 11.313], [5.027, 13.665, 0.028], [4.377, 11.205, 3.683], [6.521, 12.512, 7.84], [4.661, 11.257, 11.54], [10.578, 14.71, 11.377], [1.11, 6.07, 1.81], [4.645, 0.019, 3.997], [12.829, 2.296, 9.373], [13.116, 11.854, 11.478], [1.623, 13.292, 1.914], [1.34, 3.321, 14.3], [0.103, 9.83, 1.389], [4.29, 9.077, 8.092], [11.959, 10.172, 3.541], [9.593, 10.043, 10.851], [5.756, 7.291, 11.278], [11.355, 7.863, 7.848], [1.733, 8.323, 11.078], [14.506, 9.186, 5.855]], "Se": [[2.327, 8.314, 1.507], [12.558, 13.925, 9.914], [2.405, 12.865, 4.366], [8.896, 7.543, 8.76], [12.093, 2.182, 6.799], [6.139, 13.102, 3.267], [14.485, 2.096, 1.581], [7.87, 4.952, 13.686], [8.766, 13.633, 9.696], [5.835, 1.141, 14.432], [14.279, 8.937, 14.183], [11.474, 8.279, 10.892], [14.011, 11.446, 4.674], [8.408, 8.605, 12.836], [6.232, 9.894, 9.767], [6.875, 12.229, 12.899], [2.021, 9.05, 5.836], [3.228, 4.599, 1.347], [4.424, 11.555, 6.642], [9.317, 1.128, 2.482], [14.697, 8.121, 9.488], [2.516, 10.391, 9.668], [3.8, 6.756, 9.637], [13.945, 8.162, 2.932], [6.627, 3.926, 7.705], [0.19, 5.641, 14.476], [3.294, 11.496, 1.067], [3.081, 13.508, 13.318], [4.866, 13.575, 9.749], [10.462, 2.07, 10.378], [12.578, 4.906, 9.607], [10.448, 7.839, 5.341], [3.315, 0.199, 1.473], [10.721, 11.817, 12.553], [2.608, 4.131, 12.074]], "Te": [[8.8, 10.834, 6.41], [4.972, 4.866, 13.045], [14.127, 2.573, 12.565], [12.815, 0.478, 13.946], [14.414, 13.312, 13.508], [10.887, 3.86, 0.189], [11.075, 14.597, 5.88], [7.654, 5.301, 1.128], [5.775, 3.763, 4.666], [0.232, 5.305, 6.545], [0.961, 0.708, 10.7], [6.83, 15.029, 6.302], [14.958, 3.476, 3.674], [10.224, 7.902, 1.777], [2.664, 1.833, 6.503], [6.614, 7.134, 4.096], [6.931, 7.295, 6.98], [1.226, 3.644, 8.574], [14.67, 14.272, 7.207], [1.964, 14.142, 8.487], [5.351, 6.909, 1.161], [6.258, 2.969, 11.345], [0.44, 0.744, 5.01], [5.842, 1.496, 8.433], [8.327, 0.968, 13.818], [12.35, 11.65, 1.187], [2.359, 6.484, 5.23], [10.496, 9.877, 14.984], [9.879, 12.396, 4.404], [9.472, 3.95, 4.661], [3.177, 0.862, 12.331], [14.393, 10.506, 8.439], [9.749, 6.472, 12.341], [0.874, 10.479, 13.027], [11.433, 10.729, 7.859], [7.815, 4.787, 9.956], [11.847, 2.186, 2.382], [14.906, 5.184, 10.686], [6.362, 9.518, 0.699], [9.213, 14.387, 0.724], [7.538, 9.674, 3.272], [2.957, 3.404, 4.038], [6.249, 2.028, 2.581], [11.619, 5.665, 4.734], [12.246, 6.179, 0.709], [12.865, 14.679, 3.794], [4.314, 8.79, 13.227], [9.631, 2.977, 7.253]]}}, "run_times": ["melt and quench on a learned NEP in LAMMPS, and an anneal on PET-MAD-S 1.6, 6 runs (97 to 103 atoms): 837 to 1,099 s each on 4 vCPUs (AMD EPYC).", "r²SCAN+rVV10 relaxation in VASP, 6 runs (97 to 103 atoms): 1,736 to 3,083 s each on 16 vCPUs (AMD EPYC, Intel Xeon).", "r²SCAN response to a field in VASP (97 atoms): 8,945 s on 16 vCPUs (AMD EPYC).", "r²SCAN+rVV10 elastic constants in VASP, 6 runs (97 to 103 atoms): 944 to 2,268 s each on 16 vCPUs (AMD EPYC, Intel Xeon).", "HSE06 levels in VASP, 4 runs (97 to 103 atoms): 180 to 358 s each on 16 vCPUs (AMD EPYC, Intel Xeon).", "r²SCAN optical spectrum in VASP, 4 runs (97 to 103 atoms): 546 to 1,045 s each on 16 vCPUs (AMD EPYC).", "r²SCAN response to a field in VASP, with no result, 3 runs: 119 to 192 s each on 16 vCPUs (AMD EPYC)."]}